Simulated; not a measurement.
{"formula": "Na3LiTeO5", "space_group": "P-1", "property": "effective masses", "method": {"name": "r²SCAN without spin–orbit coupling or phonons, as the bare bands' conductivity masses, averaged over each edge's carriers at 300 K", "program": "The DFT code and BoltzTraP2 26.3.1", "known_error": "We have no test on bands as narrow as its holes', whose masses depend strongly on the functional, and whose real carriers often hop as small polarons, while in our tests the electrons' masses of 12 semiconductors were 8% off HSE06's."}, "notes": ["A carrier's mass is the harmonic mean over directions.", "The distance to the next band is the least at one k-point, among the states within 0.1 eV of the edge.", "Coordinates of k are in the reciprocal axes of the conventional cell.", "The remaining notes are on the crystal's structure and ground state.", "The gap in r²SCAN is typically 20 to 30% too narrow, by our tests."], "caution": "Some of these results are doubtful; see the notes after them.", "values": {"electron_mass_mₑ": 0.5, "electron_masses_by_direction_mₑ": {"at 25° from [01−1]": 0.44, "at 9° from [1−1−1]": 0.51, "at 17° from a": 0.58}, "electron_density_of_states_mass_mₑ": 0.5, "effective_density_of_conduction_states_at_300_K_per_cm3": 8.7e+18, "conduction_bottom_at": "Γ", "distance_to_the_next_conduction_band_eV": 1.53, "hole_mass_mₑ": 9.6, "hole_masses_by_direction_mₑ": {"at 13° from the normal to the ac plane": 6.7, "at 9° from c": 8.2, "at 23° from the normal to the bc plane": 23}, "hole_density_of_states_mass_mₑ": 16, "effective_density_of_valence_states_at_300_K_per_cm3": 1.6e+21, "valence_top_at": "zone-boundary point k = (0.5, 0, 0.5)", "distance_to_the_next_valence_band_eV": 0.0}, "structure": {"cell": {"a": 5.651, "b": 6.022, "c": 7.687, "alpha": 76.41, "beta": 70.7, "gamma": 73.53}, "sites": [["Na", "2i", 0.0215, 0.2417, 0.4888], ["Na", "2i", 0.1878, 0.0529, 0.1101], ["Na", "2i", 0.2023, 0.5605, 0.0821], ["Li", "2i", 0.3741, 0.8696, 0.6565], ["Te", "2i", 0.3964, 0.3427, 0.6979], ["O", "2i", 0.1424, 0.1616, 0.7713], ["O", "2i", 0.1479, 0.6218, 0.7696], ["O", "2i", 0.3477, 0.4451, 0.4326], ["O", "2i", 0.348, 0.9213, 0.3951], ["O", "2i", 0.4843, 0.276, 0.922]], "relaxed_in": "r²SCAN", "starting_structure": "a calculated one from the Open Quantum Materials Database"}, "ground_state": {"method": "r²SCAN", "program": "dft", "energy_above_hull_meV_per_atom": 0, "magnetic_order": "none"}, "notes_on_the_results": {"notes": ["HSE06 puts the valence top at zone-boundary point k = (0.5, 0, 0), so the holes' masses may differ from these."]}, "run_times": {"this_property": ["r²SCAN single point with band energies, 5 runs (20 atoms, 48 k-points): from 7 s (bands at 122 k-points) to 39 s (bands at 320 k-points) on 16 vCPUs, summing to 95 s.", "r²SCAN single point with band energies (20 atoms, 48 k-points, bands at 1 k-point): 17 s on 4 vCPUs (Intel Xeon).", "BoltzTraP2, band interpolation and Boltzmann transport (20 atoms, 6 bands, 637 irreducible k-points): 8 s on 4 vCPUs (AMD EPYC).", "Together these used 27 vCPU-minutes."]}}